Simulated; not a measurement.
{"formula": "NpCoGe", "space_group": "P-1", "property": "relaxed structure and formation energy", "method": {"name": "r²SCAN", "program": "dft", "known_error": "On compounds of Pa to Cm in our tests, with or without rVV10, it missed over 50 measured formation enthalpies by 0.07 to 0.08 eV per atom and 147 volumes by 2.2% on average."}, "notes": ["A learned potential took the relaxation's first steps, and DFT finished it. No distortion of lower symmetry was looked for, except any that an order of spins or orbitals brings, so the crystal may be unstable against one.", "The values with spin–orbit coupling rest on a further run, with no atom moved and the spins started along c. All the others leave it out. With Pa to Cm we haven't tested the coupling's effect on the formation energy against measurement, and it can differ much between functionals and between programs.", "The hull is built from a list of measured and predicted phases of these elements, in the same method. Most of those were relaxed by a learned potential and then loosely by DFT, which in a few left the potential's cell as it was.", "In our tests the cohesive energies of 22 transition metals missed by 0.4 eV per atom on average, and a compound carries its elements' errors in proportion.", "In our tests the cohesive energies of Th to Cm missed by up to 1 eV per atom.", "The states at the Fermi level are averaged over about 0.1 eV.", "The crystal's structure is within 0.1 Å of space group C2/m.", "r²SCAN puts the magnetic metals Cr, Fe and Co too low in energy beside many of their compounds, so one that has been made can seem unstable, most of all where that element is among its competing phases. In our tests, the formation energies of CoSb, Co₂P, Zr₂Co, HfCo₂, FeGe, FeSi and Cr₃Si lay about 0.1 to 0.2 eV per atom above measured ones, but those of Pt's alloys with Cr or Fe (CrPt₃, FePt, FePt₃ and Fe₃Pt) lay about as far below.", "A partly filled 5f shell has several states in r²SCAN, and a calculation can end in one that is up to 0.1 eV per atom above the lowest, with another gap and another ranking of the magnetic orders. In our tests, r²SCAN's volumes for metals with moments on uranium, plutonium or americium ran from 6% too small to 15% too large. An order of the 5f electrons can distort a crystal far more here than it really does: in our tests it strained a cubic one by 3.5%.", "The moments on neptunium are the spins alone, without the orbital moment, which opposes the spin and is usually as large or larger. The real moments on neptunium, and their order, may be quite different, and in many such metals they vanish.", "Neptunium has no stable isotope, so this crystal is radioactive.", "DFT can miss strong correlation in the 5f bands of neptunium, so the real states at the Fermi level may be quite different.", "r²SCAN can give a metal moments that are too large, or that the real one lacks, and can choose the wrong order."], "structure": {"cell": {"a": 4.203, "b": 4.204, "c": 6.452, "alpha": 86.33, "beta": 86.67, "gamma": 89.74}, "sites": [["Np", "2i", 0.2233, 0.2207, 0.3092], ["Co", "2i", 0.2542, 0.7457, 0.9999], ["Ge", "2i", 0.2638, 0.2655, 0.8008]], "relaxed_in": "r²SCAN", "before_relaxation": {"source": "a calculated one from the Alexandria database", "left_out_as_compressed": true, "compared_with": "the relaxed cell, which is over 3% larger"}}, "values": {"formation_energy_eV_per_atom": -0.465, "energy_above_hull_meV_per_atom": 15, "cohesive_energy_eV_per_atom": 4.79, "band_gap_eV": 0.0, "states_at_fermi_level_per_eV_per_atom": 0.75, "unenhanced_sommerfeld_coefficient_mJ_per_K2_per_mol_of_atoms": 1.78, "density_g_per_cm3": 10.78, "volume_Å3_per_atom": 18.93, "magnetic_order": "ferrimagnetic", "kind_of_order_is_decided_in_this_method": true, "net_moment_μB_per_formula_unit": 2.65, "formation_energy_with_spin_orbit_eV_per_atom": -0.438, "band_gap_with_spin_orbit_eV": 0.0, "states_at_fermi_level_with_spin_orbit_per_eV_per_atom": 0.79, "dimensions_of_bonding": 3, "is_polar": false, "nearest_neighbours_Å": {"Co–Ge": 2.46, "Np–Co": 2.88}, "neighbours": {"Np": "4 Co (2 at 2.88 and 2 at 2.91 Å), 6 Ge at 3.04 to 3.27 Å and 1 Np at 3.46 Å", "Co": "4 Ge at 2.46 Å, 4 Np (2 at 2.88 and 2 at 2.91 Å) and 4 Co (1 at 2.92, 2 at 2.98 and 1 at 3.02 Å)", "Ge": "4 Co at 2.46 Å and 6 Np at 3.04 to 3.27 Å"}, "shortest_distances_of_other_pairs_Å": {"Ge–Ge": 3.89}, "lowest_mixture_of_other_formulas": [{"formula": "Np4Ge3", "space_group": "I-43d", "share_of_atoms": 0.467, "formation_energy_eV_per_atom": -0.663, "structure_is_by_analogy": true}, {"formula": "NpCo2Ge2", "space_group": "I4/mmm", "share_of_atoms": 0.333, "formation_energy_eV_per_atom": -0.446, "structure_is_from": "the Materials Project"}, {"formula": "Co", "share_of_atoms": 0.2}], "energy_above_that_mixture_meV_per_atom": -7}, "notes_on_the_results": {"notes": ["The crystal's relaxation began in space group Cmcm with 6 atoms in the primitive cell, and didn't keep that symmetry.", "The formation energy is relative to α-Np, ferromagnetic fcc Co (lower in r²SCAN than its usual form) and diamond Ge.", "The crystal lies 15 meV per atom above another structure of this formula, one built by analogy in space group Pnma. That structure has a formation energy of −0.479 eV per atom and 17.7 Å³ per atom, and is listed with 12 atoms in its primitive cell. On its own mesh of k-points, that structure's gap is zero in r²SCAN."]}, "run_times": {"relaxation_and_ground_state": ["The learned potential PET-OMat, first guess at the structure, which DFT may not use (6 atoms): 6 s on 4 vCPUs (AMD EPYC).", "r²SCAN single point, 18 runs (spin-polarised): from 29 s (6 atoms, 120 k-points) to 5.8 min (6 atoms, 288 k-points, light settings) on 4 vCPUs (Intel Xeon), summing to 32 min.", "r²SCAN single point, 21 runs (spin-polarised): from 11 s to 8.4 min (both of those: 12 atoms, 144 k-points, light settings) on 16 vCPUs, summing to 36 min.", "r²SCAN relaxation, 16 runs (spin-polarised): from 71 s (6 atoms, 324 k-points, 5 steps) to 38 min (12 atoms, 200 k-points, 13 steps) on 16 vCPUs, summing to 3.0 h.", "r²SCAN single point with band energies, 2 runs (6 atoms, 810 k-points, spin-polarised): 2.8 min (bands at 493 k-points) and 3.2 min (bands at 492 k-points) on 16 vCPUs (Intel Xeon).", "r²SCAN single point with density of states (6 atoms, 168 k-points, 1,344-point k-mesh for the density of states, spin-polarised): 53 s on 16 vCPUs (Intel Xeon).", "r²SCAN+SOC single point with density of states (6 atoms, 168 k-points, 1,344-point k-mesh for the density of states): 2.2 min on 16 vCPUs (AMD EPYC).", "Together these used 61 vCPU-hours."]}}